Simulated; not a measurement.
{"formula": "Pb5Ge3O11", "space_group": "P3", "property": "the elastic constants, and the bulk, shear and Young's moduli", "method": {"name": "small strains, starting from the crystal as relaxed in revPBE+D3", "program": "our DFT code", "run_in": "revPBE+D3", "as_run": ["Our DFT code strained the relaxed crystal, in revPBE+D3."], "in_general": "The cell is strained slightly along each independent direction, its atoms are relaxed, and the elastic constants are read from the stresses, in the ground state's own method and magnetic order. The moduli are Hill's means for a dense polycrystal at 0 K. They say how a perfect crystal gives at first, and nothing of when it yields or breaks. Our DFT code, VASP or ABINIT gives the forces and stresses, and our own scripts fit the constants to them. Outside our DFT code they also relax the atoms, and they correct VASP's stress for its cutoff."}, "notes": ["Our DFT code strained the relaxed crystal, in revPBE+D3."], "caution": "Some of these results are doubtful; see the notes after them.", "structure": {"cell": {"a": 10.371, "c": 10.806}, "sites": [["Pb", "1a", 0, 0, 0], ["Pb", "1a", 0, 0, 0.3264], ["Pb", "1a", 0, 0, 0.6521], ["Pb", "1b", "1/3", "2/3", 0.3243], ["Pb", "1b", "1/3", "2/3", 0.6628], ["Pb", "1b", "1/3", "2/3", 0.9891], ["Pb", "3d", 0.3956, 0.0648, 0.5078], ["Pb", "3d", 0.4048, 0.0743, 0.1466], ["Pb", "3d", 0.4116, 0.3337, 0.8351], ["Ge", "3d", 0.0557, 0.7114, 0.1723], ["Ge", "3d", 0.0527, 0.3254, 0.8298], ["Ge", "3d", 0.0593, 0.7066, 0.4753], ["O", "3d", 0.0179, 0.6154, 0.3228], ["O", "3d", 0.0772, 0.8341, 0.8517], ["O", "3d", 0.1534, 0.523, 0.8266], ["O", "3d", 0.1795, 0.433, 0.1627], ["O", "3d", 0.1758, 0.1599, 0.4893], ["O", "3d", 0.1873, 0.1489, 0.1629], ["O", "3d", 0.1931, 0.4522, 0.4809], ["O", "3d", 0.3, 0.0567, 0.6949], ["O", "3d", 0.3451, 0.0858, 0.9483], ["O", "3d", 0.4348, 0.4216, 0.0628], ["O", "3d", 0.4385, 0.4235, 0.5856]], "relaxed_in": "revPBE+D3", "starting_structure": "a measured one from the Crystallography Open Database"}, "values": {"bulk_modulus_in_GPa": 39, "shear_modulus_in_GPa": 23, "Young's_modulus_in_GPa": 57}, "notes_on_the_results": {"notes": ["Elastic constants in GPa (atoms relaxed under strains of about 1%, x along a and y in the plane of a and b): C₁₁ = 67.3, C₁₂ = 24.0, C₁₃ = 19.6, C₃₃ = 92.5, C₄₄ = 19.5, C₁₄ = 0.6, C₁₅ = 0.6.", "A polycrystal, by Hill's mean: bulk modulus 39.1 GPa, shear modulus 22.6 GPa, Young's modulus 56.8 GPa, Poisson's ratio 0.26."], "on_the_method": {"caveats": ["D3's coefficients change steeply with this crystal's size, which may have given it a false cell, energy, modulus or magnetic order."]}}, "run_times": {"this_calculation": ["Our DFT code, revPBE+D3 relaxation in a fixed cell for the elastic constants, 5 runs (57 atoms, 18 k-points): from 40 s (3 steps) to 2.5 min (9 steps) on 16 vCPUs (AMD EPYC), summing to 8.7 min."]}}